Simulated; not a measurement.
{"formula": "Ni2SbAs3", "space_group": "Pm", "property": "relaxed structure and formation energy", "method": {"name": "r²SCAN", "program": "dft", "known_error": "On compounds other than oxides and halides in our tests, it missed measured formation enthalpies by 0.06 eV per atom and volumes by 1.6% on average. Its competing phases and elements may have used any of our builds. Put on one zero, their energies agreed within 0.13 meV per atom in nine of ten, but about one magnetic run in fifty ended in another state."}, "notes": ["A learned potential took the relaxation's first steps, and DFT finished it. No distortion of lower symmetry was looked for, except any that an order of spins or orbitals brings, so the crystal may be unstable against one.", "The values with spin–orbit coupling rest on a further run, with no atom moved. All the others leave it out.", "The hull is built from a list of measured and predicted phases of these elements, in the same method. Most of those were relaxed by a learned potential and then loosely by DFT, which in a few left the potential's cell as it was.", "In our tests the cohesive energies of 22 transition metals missed by 0.4 eV per atom on average, and a compound carries its elements' errors in proportion.", "The states at the Fermi level are averaged over about 0.1 eV.", "A label such as Ni1 counts that element's sites, in the structure's order.", "Our list of phases has no other structure of this formula, so none was compared."], "structure": {"cell": {"a": 4.84, "b": 3.654, "c": 5.921, "beta": 91.34}, "sites": [["Ni", "1a", 0, 0, 0], ["Ni", "1b", 0.4759, 0.5, 0.5178], ["Sb", "1a", 0.7839, 0, 0.376], ["As", "1a", 0.2131, 0, 0.6531], ["As", "1b", 0.2887, 0.5, 0.1358], ["As", "1b", 0.7002, 0.5, 0.881]], "relaxed_in": "r²SCAN", "before_relaxation": {"source": "a calculated one from the Open Quantum Materials Database", "space_group": "Pm", "cell": {"a": 4.902, "b": 3.642, "c": 5.97, "beta": 91.41}, "sites": [["Ni", "1a", 0, 0, 0], ["Ni", "1b", 0.4743, 0.5, 0.5194], ["Sb", "1a", 0.7857, 0, 0.3747], ["As", "1a", 0.2126, 0, 0.6563], ["As", "1b", 0.2887, 0.5, 0.1392], ["As", "1b", 0.6986, 0.5, 0.8809]]}}, "values": {"formation_energy_eV_per_atom": -0.235, "energy_above_hull_meV_per_atom": 23, "cohesive_energy_eV_per_atom": 3.64, "band_gap_eV": 0.0, "states_at_fermi_level_per_eV_per_atom": 0.38, "unenhanced_sommerfeld_coefficient_mJ_per_K2_per_mol_of_atoms": 0.9, "density_g_per_cm3": 7.36, "volume_Å3_per_atom": 17.45, "magnetic_order": "none", "formation_energy_with_spin_orbit_eV_per_atom": -0.234, "band_gap_with_spin_orbit_eV": 0.0, "states_at_fermi_level_with_spin_orbit_per_eV_per_atom": 0.38, "dimensions_of_bonding": 3, "is_polar": true, "nearest_neighbours_Å": {"Ni–As": 2.32, "Ni–Sb": 2.48}, "neighbours": {"Ni1": "5 As (1 at 2.32 and 4 at 2.43 Å) and 1 Sb at 2.48 Å", "Ni2": "4 As (2 at 2.38, 1 at 2.39 and 1 at 2.42 Å) and 2 Sb at 2.51 Å [NiAs₄, with angles of 86, 97, 101 and 175°]", "Sb": "3 Ni (1 at 2.48 and 2 at 2.51 Å) and 1 As at 2.62 Å [3 more As at 3.25 to 3.31 Å]", "As1": "3 Ni (1 at 2.32 and 2 at 2.38 Å) and 1 Sb at 2.62 Å", "As2": "3 Ni (1 at 2.42 and 2 at 2.43 Å) and 1 As at 2.53 Å", "As3": "3 Ni (1 at 2.39 and 2 at 2.43 Å) and 1 As at 2.53 Å"}, "shortest_distances_of_other_pairs_Å": {"Ni–Ni": 3.65, "Sb–Sb": 3.65}, "lowest_mixture_of_other_formulas": [{"formula": "NiAs2", "space_group": "Pnnm", "share_of_atoms": 0.75, "formation_energy_eV_per_atom": -0.28, "structure_is_from": "the Materials Project"}, {"formula": "NiSb2", "space_group": "Pnnm", "share_of_atoms": 0.25, "formation_energy_eV_per_atom": -0.193, "structure_is_from": "the Materials Project"}], "energy_above_that_mixture_meV_per_atom": 23}, "notes_on_the_results": {"notes": ["Through its 5 As, Ni1 shares edges with 2 Ni, and corners with 6 Ni (Ni–As–Ni 121 to 123°). Through its 4 As, Ni2 shares corners with 8 Ni (Ni–As–Ni 101 to 123°). That count leaves out Sb.", "The formation energy is relative to ferromagnetic fcc Ni, rhombohedral Sb and black As (not its usual form).", "The relaxed crystal is itself among the listed phases, one from OQMD.", "No lower state came from starting with parallel spins."]}, "run_times": {"relaxation_and_ground_state": ["The learned potential PET-OMat, first guess at the structure, which DFT may not use (6 atoms): 10 s on 4 vCPUs (AMD EPYC).", "r²SCAN single point, 5 runs (6 atoms): from 7 s (300 k-points, light settings) to 27 s (300 k-points, spin-polarised, light settings) on 4 vCPUs (AMD EPYC), summing to 79 s.", "r²SCAN relaxation, 2 runs (6 atoms): 13 s (360 k-points, 5 steps) and 19 s (840 k-points, 4 steps) on 16 vCPUs (AMD EPYC).", "r²SCAN single point with band energies (6 atoms, 420 k-points, bands at 534 k-points): 14 s on 16 vCPUs (AMD EPYC).", "r²SCAN single point with density of states (6 atoms, 180 k-points, 1,440-point k-mesh for the density of states): 9 s on 16 vCPUs (AMD EPYC).", "r²SCAN+SOC single point with density of states (6 atoms, 180 k-points, 1,440-point k-mesh for the density of states): 32 s on 16 vCPUs (AMD EPYC).", "Together these used 29 vCPU-minutes."]}}